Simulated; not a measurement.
{"material": "amorphous Pr₀.₈B₀.₂O₁.₅ on monolayer WS₂", "family": "amorphous insulators on monolayer channels", "design": {"channel": "WS2", "host": "Pr", "guest": "B", "share": 0.2, "nitrogen": 0}, "what": "one periodic stack of amorphous Pr₀.₈B₀.₂O₁.₅ and monolayer WS₂, with two interfaces", "formula": "Pr35W12B9H8O70S24", "method": "A stack is periodic, with one perfect trigonal prismatic sheet of 12 formula units between the two faces of a film of the insulator. The film was melted and quenched alone by the learned potential PET-MAD, with every mass set to 25 u, and four hydrogens on each face, which extra anions balance (two H₂O in an oxide). Restraints kept it within 21 Å, the anions apart, and each hydrogen on an anion near its face. That potential, with D3's dispersion, laid the sheet on the film and set the stack's height. Then r²SCAN+rVV10 relaxed its atoms for up to about eight steps at Γ, and r²SCAN at one other k-point lined up the sheet and the film's middle by the potentials at their atoms. The insulator's edges are medians over 6 cells of the glass alone, which PET-MAD quenched and r²SCAN relaxed. They are from PBE0 with 1/ε∞ of exact exchange, in one snapshot of PET-MAD's zero-point and 300 K vibrations. The sheet is cut from the 2H crystal, as r²SCAN+rVV10 relaxes that. Its edges are the free sheet's in HSE06, each moved as spin–orbit coupling moves r²SCAN's. The code is our DFT code, but for the crystal, the spin–orbit shifts and the glass's ε∞, which are VASP's.", "check_against_measurements": {"summary": "This method failed its check, against 20 barriers for holes by photoemission on MoS₂ and WS₂ of one or more layers. A change of insulator was 1.31 eV off (root mean square), where 0.5 was allowed and predicting no change gives 1.28. The values were 1.0 eV off, and the worst, one each of TiO₂ and ZnO, 2.5 eV. Three changes of channel on silica were 0.95 eV off, against 0.57. Six conduction edges by internal photoemission were from 0.4 eV too low to 1.4 eV too high. These figures are from before hydrogen was tethered to the anions in the melt. The channel's gap, which the barrier for electrons subtracts, is unchecked, as are the density, the permittivity and the bonds.", "properties": {}}, "known_limit": "Where our DFT code holds a lanthanide's 4f shell in the core, it uses pslibrary's PAW files with an added f projector. That projector was set by agreement with VASP, so a repeat in VASP isn't wholly independent.", "caveats": ["The barriers rest on the dipoles of the film's faces, which the potential and the assumed amount of hydrogen set, and the standard errors leave that out. The potential feels no long-range field, and nothing keeps a film unpolarised. So a stack's barriers are for the film's middle, between faces whose own can differ by 2 eV. An insulator that is grown on a sheet may meet it quite differently, and its screening of the sheet's gap isn't included.", "A stack has a gap if r²SCAN gives it over 0.3 eV at its one k-point. The others are averaged in, and the mean is unsound if they are the majority.", "The learned potential treated Pr as La. DFT has Pr with its 4f shell in the core, so the edges leave out any 4f levels.", "By our own rule, a cell is partly crystallised if its cations' strongest Bragg peak is over half a perfect crystal's. Glassy ones have 0.15 to 0.4 of it, and some lie between.", "The hybrid's gaps of these glasses can miss those of real films by about 2 eV either way. Silica's is 9.9 eV against a measured 8.9 (Afanas'ev and Stesmans, 2000).", "The quick quench leaves defects in some films, such as molecules of water, or silicon with under four anions."], "this_stack": {"electron_barrier_ev": 3.356, "hole_barrier_ev": 0.019, "r2scan_gap_at_one_k_point_ev": 1.174}, "mean_of_all_stacks": {"electron_barrier_ev": 3.317, "hole_barrier_ev": 0.06, "percent_with_a_gap": 100.0}, "partly_crystallised": false, "strongest_bragg_peak_of_the_cations": 0.326, "closest_pair_across_without_hydrogen": {"atoms": "S–O", "angstrom": 2.85}, "hydrogens_on_no_anion": 0, "oxygens_with_two_or_more_hydrogens": 2, "quench_ps": 15.3, "structure_from_learned_potential": {"lattice_angstrom": [[10.97, 0.0, 0.0], [-5.485, 9.5, 0.0], [0.0, 0.0, 24.557]], "sites_fractional": [["W", 0.1644, 0.661, 0.0659], ["S", 0.8316, 0.3282, 0.0012], ["S", 0.831, 0.328, 0.1286], ["W", 0.331, 0.9943, 0.0646], ["S", 0.9982, 0.6596, 0.0022], ["S", 0.9969, 0.6614, 0.1291], ["W", 0.1641, 0.1607, 0.0644], ["S", 0.831, 0.8297, 0.0014], ["S", 0.8302, 0.8273, 0.129], ["W", 0.3309, 0.4948, 0.0641], ["S", 0.9984, 0.1614, 0.0023], ["S", 0.999, 0.1624, 0.1291], ["W", 0.4971, 0.8281, 0.0656], ["S", 0.1639, 0.4952, 0.0011], ["S", 0.165, 0.4939, 0.1287], ["W", 0.4986, 0.3293, 0.0637], ["S", 0.1642, 0.9937, 0.0009], ["S", 0.164, 0.9943, 0.1279], ["W", 0.6646, 0.661, 0.0646], ["S", 0.3307, 0.3283, 0.0002], ["S", 0.331, 0.327, 0.1266], ["W", 0.8323, 0.9953, 0.0659], ["S", 0.4985, 0.6633, 0.0008], ["S", 0.4974, 0.6609, 0.1281], ["W", 0.6653, 0.1628, 0.0645], ["S", 0.3297, 0.8262, 0.0024], ["S", 0.3315, 0.829, 0.129], ["W", 0.8305, 0.4944, 0.0653], ["S", 0.498, 0.1611, 0.0004], ["S", 0.4991, 0.164, 0.1272], ["W", 0.9972, 0.8272, 0.065], ["S", 0.666, 0.4956, 0.0006], ["S", 0.6629, 0.4945, 0.1285], ["W", 0.9982, 0.3283, 0.0651], ["S", 0.6654, 0.9936, 0.0034], ["S", 0.6646, 0.9971, 0.1285], ["B", 0.652, 0.8954, 0.5122], ["B", 0.2395, 0.5486, 0.2832], ["O", 0.576, 0.4754, 0.3208], ["Pr", 0.7671, 0.6206, 0.7551], ["O", 0.9693, 0.256, 0.4011], ["O", 0.1541, 0.4487, 0.3135], ["O", 0.9915, 0.9993, 0.5752], ["O", 0.876, 0.3312, 0.8656], ["O", 0.5304, 0.5497, 0.7584], ["O", 0.9385, 0.5476, 0.6395], ["O", 0.4896, 0.4455, 0.4841], ["Pr", 0.4857, 0.0059, 0.7445], ["O", 0.4166, 0.0535, 0.5148], ["O", 0.9758, 0.0322, 0.8194], ["Pr", 0.3756, 0.1592, 0.4282], ["O", 0.3013, 0.5701, 0.4437], ["O", 0.4748, 0.1091, 0.3444], ["Pr", 0.736, 0.6019, 0.6087], ["O", 0.1684, 0.8625, 0.6037], ["O", 0.2025, 0.8958, 0.4272], ["Pr", 0.7493, 0.2979, 0.654], ["Pr", 0.4451, 0.6232, 0.6822], ["O", 0.723, 0.703, 0.8622], ["Pr", 0.9115, 0.7523, 0.3462], ["O", 0.2065, 0.5856, 0.8078], ["O", 0.3942, 0.0515, 0.8485], ["B", 0.2072, 0.8506, 0.3749], ["O", 0.9661, 0.0838, 0.6884], ["O", 0.7487, 0.0625, 0.3163], ["O", 0.9204, 0.4142, 0.4841], ["O", 0.8194, 0.8965, 0.2946], ["Pr", 0.8702, 0.1448, 0.7576], ["O", 0.6868, 0.3564, 0.2857], ["Pr", 0.7332, 0.9033, 0.402], ["O", 0.3002, 0.2639, 0.3612], ["Pr", 0.7852, 0.9727, 0.6204], ["Pr", 0.107, 0.601, 0.7077], ["O", 0.2656, 0.7641, 0.3705], ["Pr", 0.7526, 0.52, 0.4666], ["Pr", 0.0826, 0.9543, 0.6684], ["O", 0.8987, 0.548, 0.3836], ["O", 0.9608, 0.3562, 0.7119], ["O", 0.3221, 0.6548, 0.2552], ["O", 0.6233, 0.2891, 0.4362], ["Pr", 0.0029, 0.5816, 0.8565], ["O", 0.6713, 0.3634, 0.561], ["Pr", 0.4233, 0.2371, 0.2806], ["Pr", 0.6655, 0.9006, 0.8796], ["O", 0.5936, 0.7366, 0.6086], ["O", 0.7916, 0.9811, 0.5009], ["O", 0.8441, 0.118, 0.9045], ["O", 0.2694, 0.0336, 0.7363], ["O", 0.1629, 0.3791, 0.5473], ["Pr", 0.6982, 0.1914, 0.5109], ["Pr", 0.7237, 0.2421, 0.3635], ["Pr", 0.3384, 0.4471, 0.8156], ["O", 0.3665, 0.7937, 0.6964], ["B", 0.0777, 0.1577, 0.8401], ["O", 0.4911, 0.1411, 0.642], ["Pr", 0.4284, 0.2885, 0.705], ["O", 0.6316, 0.898, 0.2452], ["Pr", 0.0471, 0.5402, 0.5616], ["O", 0.0268, 0.7187, 0.7739], ["O", 0.222, 0.5511, 0.6365], ["Pr", 0.0775, 0.5015, 0.4087], ["O", 0.7269, 0.6816, 0.4095], ["B", 0.9179, 0.237, 0.8773], ["O", 0.6173, 0.0287, 0.426], ["Pr", 0.1542, 0.9534, 0.817], ["O", 0.5719, 0.7734, 0.4833], ["O", 0.7885, 0.5006, 0.8295], ["Pr", 0.4467, 0.8976, 0.3012], ["O", 0.2682, 0.3843, 0.7243], ["B", 0.318, 0.6984, 0.8327], ["O", 0.1453, 0.0604, 0.2558], ["O", 0.6903, 0.0619, 0.6893], ["Pr", 0.3931, 0.5662, 0.5402], ["O", 0.8646, 0.2212, 0.586], ["O", 0.2934, 0.8088, 0.8485], ["O", 0.1586, 0.8846, 0.33], ["Pr", 0.3922, 0.9058, 0.606], ["O", 0.9906, 0.7847, 0.8878], ["Pr", 0.3942, 0.8422, 0.4591], ["O", 0.2787, 0.7224, 0.5357], ["Pr", 0.4617, 0.5295, 0.3977], ["O", 0.7815, 0.6102, 0.2708], ["O", 0.516, 0.4239, 0.8739], ["O", 0.0466, 0.2661, 0.8508], ["O", 0.5314, 0.7344, 0.3426], ["B", 0.7389, 0.9573, 0.2825], ["B", 0.4013, 0.9425, 0.8712], ["Pr", 0.6274, 0.2748, 0.8535], ["O", 0.3836, 0.0188, 0.2389], ["O", 0.6561, 0.0195, 0.8064], ["Pr", 0.0913, 0.9004, 0.5219], ["O", 0.4958, 0.9527, 0.9066], ["O", 0.3888, 0.4299, 0.2442], ["O", 0.4566, 0.4544, 0.6159], ["Pr", 0.121, 0.3016, 0.6439], ["O", 0.2471, 0.1808, 0.6378], ["O", 0.5839, 0.245, 0.7641], ["O", 0.4392, 0.7013, 0.8427], ["Pr", 0.0284, 0.185, 0.4992], ["Pr", 0.5881, 0.6652, 0.2573], ["B", 0.6911, 0.4816, 0.293], ["O", 0.912, 0.6684, 0.5316], ["O", 0.215, 0.1946, 0.842], ["O", 0.5901, 0.9462, 0.5474], ["Pr", 0.4144, 0.2511, 0.5656], ["O", 0.6732, 0.4579, 0.684], ["O", 0.9774, 0.9898, 0.3979], ["Pr", 0.0599, 0.1657, 0.3398], ["O", 0.2152, 0.1484, 0.4948], ["O", 0.8348, 0.7736, 0.6762], ["H", 0.1586, 0.9835, 0.2697], ["H", 0.3673, 0.9891, 0.2014], ["H", 0.3328, 0.4153, 0.212], ["H", 0.13, 0.0447, 0.2167], ["H", 0.9998, 0.8077, 0.926], ["H", 0.6567, 0.6016, 0.87], ["H", 0.8181, 0.7243, 0.875], ["H", 0.4742, 0.3998, 0.9098]]}, "structure_after_r2scan": {"lattice_angstrom": [[10.97, 0.0, 0.0], [-5.485, 9.5, 0.0], [0.0, 0.0, 24.557]], "sites_fractional": [["W", 0.1765, 0.6367, 0.0656], ["S", 0.8437, 0.305, 0.0009], ["S", 0.8425, 0.3026, 0.129], ["W", 0.3443, 0.9706, 0.0641], ["S", 0.0099, 0.6351, 0.0013], ["S", 0.0094, 0.6367, 0.1294], ["W", 0.1757, 0.1366, 0.0641], ["S", 0.8428, 0.8037, 0.0012], ["S", 0.8431, 0.8035, 0.1291], ["W", 0.3426, 0.4698, 0.0644], ["S", 0.0096, 0.1366, 0.0007], ["S", 0.0101, 0.1369, 0.129], ["W", 0.509, 0.8037, 0.065], ["S", 0.1757, 0.4702, 0.0008], ["S", 0.176, 0.469, 0.1289], ["W", 0.5104, 0.3044, 0.0638], ["S", 0.1768, 0.9699, 0.0007], ["S", 0.1763, 0.9703, 0.1281], ["W", 0.6766, 0.6369, 0.0648], ["S", 0.3424, 0.3036, 0.9999], ["S", 0.3427, 0.3014, 0.1271], ["W", 0.8436, 0.9705, 0.0651], ["S", 0.5101, 0.6374, 0.0007], ["S", 0.5093, 0.6367, 0.1285], ["W", 0.6769, 0.1383, 0.0638], ["S", 0.3415, 0.8017, 0.001], ["S", 0.3433, 0.8045, 0.129], ["W", 0.8429, 0.4699, 0.0654], ["S", 0.5102, 0.1384, 0.9999], ["S", 0.5116, 0.1392, 0.1275], ["W", 0.0093, 0.8025, 0.0648], ["S", 0.6783, 0.4716, 0.0004], ["S", 0.6751, 0.4695, 0.1288], ["W", 0.0091, 0.3029, 0.0647], ["S", 0.6762, 0.9691, 0.0017], ["S", 0.6766, 0.9724, 0.1282], ["B", 0.6399, 0.8971, 0.5145], ["B", 0.2427, 0.5567, 0.2853], ["O", 0.5674, 0.4695, 0.3231], ["Pr", 0.7627, 0.6452, 0.7495], ["O", 0.9431, 0.2649, 0.3862], ["O", 0.1635, 0.4556, 0.3162], ["O", 0.9864, 0.9934, 0.5739], ["O", 0.8808, 0.3602, 0.8722], ["O", 0.5437, 0.623, 0.7626], ["O", 0.9252, 0.5532, 0.6383], ["O", 0.4928, 0.4597, 0.4888], ["Pr", 0.4865, 0.0167, 0.7406], ["O", 0.4, 0.0437, 0.5173], ["O", 0.9721, 0.048, 0.8185], ["Pr", 0.3663, 0.149, 0.4306], ["O", 0.2969, 0.5766, 0.442], ["O", 0.4572, 0.0953, 0.3478], ["Pr", 0.7363, 0.6148, 0.6044], ["O", 0.1556, 0.8474, 0.6142], ["O", 0.195, 0.8918, 0.4285], ["Pr", 0.7447, 0.3126, 0.6568], ["Pr", 0.4466, 0.6341, 0.6788], ["O", 0.7538, 0.7517, 0.865], ["Pr", 0.8847, 0.7277, 0.3432], ["O", 0.2179, 0.6132, 0.805], ["O", 0.3958, 0.0802, 0.854], ["B", 0.1933, 0.8512, 0.3747], ["O", 0.9702, 0.102, 0.6855], ["O", 0.7121, 0.0425, 0.3202], ["O", 0.906, 0.4053, 0.4806], ["O", 0.8333, 0.9168, 0.3057], ["Pr", 0.875, 0.1645, 0.7532], ["O", 0.6689, 0.3449, 0.2843], ["Pr", 0.7332, 0.9084, 0.407], ["O", 0.2962, 0.265, 0.3654], ["Pr", 0.7828, 0.9785, 0.6201], ["Pr", 0.1093, 0.6273, 0.6993], ["O", 0.2551, 0.7694, 0.3654], ["Pr", 0.7482, 0.5182, 0.4667], ["Pr", 0.0786, 0.9634, 0.6699], ["O", 0.8816, 0.5363, 0.3811], ["O", 0.9651, 0.3806, 0.715], ["O", 0.325, 0.6577, 0.2548], ["O", 0.6083, 0.285, 0.4403], ["Pr", 0.0049, 0.6026, 0.8434], ["O", 0.673, 0.3727, 0.5616], ["Pr", 0.4105, 0.227, 0.2866], ["Pr", 0.6701, 0.9294, 0.8742], ["O", 0.5941, 0.74, 0.6039], ["O", 0.7798, 0.9852, 0.5051], ["O", 0.8493, 0.1419, 0.9079], ["O", 0.2743, 0.0497, 0.7359], ["O", 0.1525, 0.3807, 0.5449], ["Pr", 0.6911, 0.1905, 0.5136], ["Pr", 0.7129, 0.2396, 0.367], ["Pr", 0.3453, 0.474, 0.8126], ["O", 0.3699, 0.8036, 0.6936], ["B", 0.0728, 0.1775, 0.837], ["O", 0.4885, 0.1455, 0.6406], ["Pr", 0.4213, 0.29, 0.6999], ["O", 0.6432, 0.8875, 0.2458], ["Pr", 0.0302, 0.5288, 0.5597], ["O", 0.0284, 0.75, 0.766], ["O", 0.2227, 0.5651, 0.6317], ["Pr", 0.0673, 0.4979, 0.4074], ["O", 0.7229, 0.6836, 0.41], ["B", 0.9184, 0.26, 0.8786], ["O", 0.6108, 0.0302, 0.429], ["Pr", 0.1631, 0.9808, 0.8165], ["O", 0.5629, 0.7779, 0.4837], ["O", 0.7851, 0.5223, 0.8222], ["Pr", 0.4535, 0.9002, 0.3031], ["O", 0.2831, 0.4013, 0.7229], ["B", 0.3249, 0.7221, 0.834], ["O", 0.1479, 0.0597, 0.267], ["O", 0.6906, 0.0701, 0.6895], ["Pr", 0.3824, 0.5726, 0.5395], ["O", 0.8623, 0.2336, 0.5886], ["O", 0.3096, 0.8423, 0.8418], ["O", 0.1303, 0.886, 0.3343], ["Pr", 0.3854, 0.9085, 0.6048], ["O", 0.0158, 0.8012, 0.8867], ["Pr", 0.3843, 0.8368, 0.4556], ["O", 0.2532, 0.7262, 0.5316], ["Pr", 0.4563, 0.5247, 0.4014], ["O", 0.7597, 0.5981, 0.2659], ["O", 0.4955, 0.4029, 0.8625], ["O", 0.038, 0.2839, 0.8465], ["O", 0.5237, 0.7305, 0.3446], ["B", 0.7354, 0.9524, 0.2879], ["B", 0.4077, 0.9693, 0.8718], ["Pr", 0.637, 0.2894, 0.8425], ["O", 0.3873, 0.0181, 0.2392], ["O", 0.6612, 0.0614, 0.8079], ["Pr", 0.1078, 0.8974, 0.5268], ["O", 0.4985, 0.9729, 0.9084], ["O", 0.381, 0.4173, 0.2423], ["O", 0.4344, 0.4546, 0.6144], ["Pr", 0.1303, 0.3168, 0.6414], ["O", 0.2426, 0.1814, 0.6334], ["O", 0.5949, 0.26, 0.7529], ["O", 0.4343, 0.714, 0.8543], ["Pr", 0.0233, 0.1638, 0.5037], ["Pr", 0.5635, 0.6495, 0.2628], ["B", 0.6736, 0.4701, 0.2908], ["O", 0.913, 0.6697, 0.5293], ["O", 0.2107, 0.2171, 0.8388], ["O", 0.5784, 0.9463, 0.55], ["Pr", 0.415, 0.2608, 0.5633], ["O", 0.6588, 0.4788, 0.6824], ["O", 0.9807, 0.026, 0.4159], ["Pr", 0.0548, 0.1637, 0.344], ["O", 0.221, 0.1486, 0.4997], ["O", 0.8295, 0.7946, 0.6718], ["H", 0.1444, 0.9785, 0.2918], ["H", 0.3317, 0.9742, 0.2073], ["H", 0.3101, 0.3974, 0.2153], ["H", 0.1248, 0.0235, 0.2303], ["H", 0.0292, 0.8291, 0.9243], ["H", 0.6896, 0.6536, 0.8733], ["H", 0.8492, 0.7679, 0.8746], ["H", 0.4267, 0.3437, 0.8893]]}, "definitions": "The barrier for holes is the channel's valence edge less the insulator's, and that for electrons is the insulator's conduction edge less the channel's. By our own rule, the glass's valence edge passes over one filled level for every 20 anions, which in oxides usually puts it 0.2 to 0.7 eV under the highest, and with nitrogen can put it further. Its conduction edge passes over up to as many empty levels that are spread over fewer than ten atoms.", "run_times": ["r²SCAN and HSE06 on the channel in our DFT code, 2 runs (3 to 12 atoms): 22 to 28 s each on 16 vCPUs (AMD EPYC, Intel Xeon).", "melt, quench and vibrations of the glass with PET-MAD, 6 runs (100 atoms): 1,497 to 2,666 s each on 4 vCPUs (AMD EPYC).", "r²SCAN relaxation of the glass in our DFT code, 6 runs (100 atoms): 175 to 558 s each on 16 vCPUs (AMD EPYC).", "levels of the glass in our DFT code, once with HSE06 and twice with dielectric-dependent PBE0, 6 runs (100 atoms): 219 to 493 s each on 16 vCPUs (AMD EPYC, Intel Xeon).", "melt and quench of the film with PET-MAD, 16 runs (122 atoms): 858 to 2,752 s each on 4 vCPUs (AMD EPYC, Intel Xeon).", "relaxation of the sheet on the film with PET-MAD and D3, 16 runs (158 atoms): 400 to 830 s each on 4 vCPUs (AMD EPYC).", "r²SCAN+rVV10 relaxation of the stack in our DFT code, 16 runs (158 atoms): 98 to 205 s each on 16 vCPUs (AMD EPYC, Intel Xeon)."]}